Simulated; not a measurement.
{"formula": "Sr3(BO3)As", "space_group": "P6_3/mmc", "property": "Seebeck coefficient against doping and temperature", "of": {"carriers": "electrons"}, "method": {"name": "Boltzmann equation at a constant relaxation time, on HSE06's bands with spin–orbit coupling, as our own script fitted them to its levels and r²SCAN's", "program": "The DFT code and BoltzTraP2 26.3.1", "known_error": "In our only tests with gaps over 1 eV in r²SCAN, on three oxides and TiCoSb, whose gaps reach 2.2 eV, it fell short of all 14 measured coefficients, typically by a third. Our checks add no k-points between the lines that a note describes, so a value can occasionally be off by several times what they show, above all where many bands cross near an edge, as in a supercell."}, "notes": ["Each mass is that of one parabolic band with as many electrons and the same conductivity or Seebeck coefficient.", "The values without an axis are for grains of all orientations side by side.", "While one sign of carrier conducts, the coefficient depends on how the relaxation time changes with energy, and not on its length. The second set of values has scattering in proportion to the density of states, which in doped crystals missed measurements by more, nearly always falling short, and sometimes had the wrong sign.", "Doping only moves the Fermi level in the static crystal's bands, which is crude at 10²¹ per cm³. Phonon drag and polarons are left out, and whether the crystal can be so doped or so heated isn't calculated.", "The remaining notes are on the crystal's structure and ground state.", "The gap in r²SCAN is typically 20 to 30% too narrow, by our tests."], "structure": {"cell": {"a": 5.282, "c": 12.999}, "sites": [["Sr", "2b", 0, 0, 0.25], ["Sr", "4f", "1/3", "2/3", 0.6037], ["B", "2c", "1/3", "2/3", 0.25], ["As", "2a", 0, 0, 0], ["O", "6h", 0.4841, 0.9682, 0.25]], "relaxed_in": "r²SCAN", "starting_structure": "a calculated one, made by putting other elements into a structure from the Materials Project or the Crystallography Open Database and relaxing it with the learned potential PET-OMat"}, "values": {"net_doping_per_cm3": [1e+18, 1e+19, 1e+20, 1e+21], "seebeck_coefficient_microvolt_per_K": {"300 K": [-326, -145, -48, -45], "600 K": [-426, -237, -110, -83], "900 K": [-516, -325, -178, -112]}, "seebeck_coefficient_with_scattering_by_density_of_states_microvolt_per_K": {"300 K": [-282, -104, -26, 36], "600 K": [-368, -179, -39, 94], "900 K": [-432, -239, -74, 68]}, "seebeck_coefficient_by_axis_microvolt_per_K": {"a": {"300 K": [-327, -146, -50, -48], "600 K": [-428, -238, -113, -87], "900 K": [-520, -328, -182, -115]}, "c": {"300 K": [-324, -144, -42, -33], "600 K": [-421, -231, -99, -68], "900 K": [-504, -312, -162, -98]}}, "conductivity_over_relaxation_time_1e18_per_ohm_m_s": {"300 K": [0.1, 0.99, 9.0, 39], "600 K": [0.095, 0.93, 8.0, 35], "900 K": [0.077, 0.75, 6.2, 30]}, "conductivity_over_relaxation_time_by_axis_1e18_per_ohm_m_s": {"a": {"300 K": [0.12, 1.1, 11, 47], "600 K": [0.11, 1.1, 9.3, 43], "900 K": [0.089, 0.87, 7.2, 37]}, "c": {"300 K": [0.075, 0.72, 6.0, 22], "600 K": [0.068, 0.66, 5.3, 19], "900 K": [0.053, 0.52, 4.0, 17]}}, "fermi_level_above_the_conduction_band_bottom_eV": {"300 K": [-0.03, 0.05, 0.25, 0.48], "600 K": [-0.12, 0.01, 0.22, 0.45], "900 K": [-0.25, -0.07, 0.15, 0.41]}, "conductivity_mass_in_electron_masses": {"300 K": [0.28, 0.28, 0.31, 0.72], "600 K": [0.3, 0.3, 0.35, 0.81], "900 K": [0.36, 0.37, 0.46, 0.94]}, "seebeck_mass_in_electron_masses": {"300 K": [0.27, 0.27, 0.35, 1.5], "600 K": [0.3, 0.3, 0.43, 1.5], "900 K": [0.4, 0.41, 0.57, 1.4]}, "highest_power_factor_over_relaxation_time_1e10_W_per_m_K2_s": {"300 K": 8.1, "600 K": 24, "900 K": 38}, "doping_at_that_power_factor_per_cm3": {"300 K": 1e+21, "600 K": 1e+21, "900 K": 1e+21}, "seebeck_coefficient_at_that_power_factor_microvolt_per_K": {"300 K": -45, "600 K": -83, "900 K": -112}, "with_a_coefficient_of_at_least_100_microvolt_per_K": {"highest_power_factor_over_relaxation_time_1e10_W_per_m_K2_s": {"300 K": 2.1, "600 K": 13}, "doping_at_that_power_factor_per_cm3": {"300 K": 1e+19, "600 K": 2e+20}, "seebeck_coefficient_at_that_power_factor_microvolt_per_K": {"300 K": -128, "600 K": -100}}, "gap_of_these_bands_eV": 2.76}, "ground_state": {"method": "r²SCAN", "program": "dft", "energy_above_hull_meV_per_atom": 0, "magnetic_order": "none"}, "notes_on_the_results": {"notes": ["The bands are r²SCAN's, corrected by a fit to HSE06's own levels at 50 k-points. Near the edges the fit misses a point that is left out of it by about 9 meV, on average.", "The bands have a gap of 2.76 eV, against a gap of 2.47 eV in r²SCAN with spin–orbit coupling.", "The sums count the calculated bands' states within 1.2 eV of the band edges, with BoltzTraP2's limit on the Fermi function's argument (fd._FD_XMAX) set to 60. For the second set, our script finds the mean squared velocity at each energy in bins of 0.005 meV, on up to eight randomly shifted k-meshes.", "BoltzTraP2 interpolated the bands from 462 k-points that symmetry leaves distinct, and misses further points near the edges by about 1 meV. The crystal's lattice planes lie up to 13.0 Å apart, so each k-point near a band edge was put on a line of 12 across the zone, at right angles to those planes. As a check, the sums were repeated with lines of half as many, and with a Fourier series that is smoother from one line to the next, each time with other random shifts. That changes the given tables of Seebeck coefficients and conductivities by 3% or less, with a coefficient's size taken as at least 86 μV/K and at most 500.", "The highest power factor is sought among the dopings of 10¹⁷ to 10²¹ per cm³ that give the coefficient the carriers' own sign, and leave the Fermi level within 0.5 eV of the gap. At 300, 600 and 900 K it is still rising at one of those limits. At 300 and 600 K its coefficient is under 100 μV/K in size, so the carriers' own conduction of heat would leave a poor thermoelectric."]}, "run_times": {"this_property": ["r²SCAN+SOC single point with band energies, 6 runs (16 atoms, 50 k-points): from 13 s (bands at 8 k-points) to 54 s (bands at 101 k-points) on 16 vCPUs (AMD EPYC), summing to 2.5 min.", "Gaussian-process model of a hybrid's correction to the bands, 4 runs: 2 s each on 4 vCPUs (AMD EPYC), summing to 8 s.", "HSE06+SOC single point with band energies, 6 runs (16 atoms, 32 k-points, light settings): from 95 s (bands at 6 k-points) to 2.5 min (bands at 9 k-points) on 32 vCPUs (AMD EPYC), summing to 12 min.", "r²SCAN+SOC single point with band energies, 3 runs (16 atoms, 50 k-points, bands at 102 k-points): 90 s to 2.0 min each on 16 vCPUs (Intel Xeon), summing to 5.3 min.", "BoltzTraP2, band interpolation and Boltzmann transport, 3 runs (16 atoms, 12 bands): from 23 s to 26 s (both of those: 462 irreducible k-points) on 4 vCPUs (Intel Xeon), summing to 74 s.", "Together these used 8.5 vCPU-hours."]}}